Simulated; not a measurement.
{"formula": "CrBO3", "space_group": "R-3c", "property": "shifts of the vibrations at Γ with pressure", "method": {"name": "harmonic modes at Γ, from force constants by displacements in r²SCAN+U, in cells with 2% less and more volume, with the shape and atoms relaxed, in the same magnetic order", "program": "The DFT code, with our own scripts for the modes and their slopes", "known_error": "We haven't tested a magnet's slopes against measurement, but in 14 insulators without moments, half of 62 measured slopes, all under 10 cm⁻¹ per GPa, were met within 0.4."}, "notes": ["A Grüneisen parameter is −d ln ν/d ln V, and a slope is that times the frequency over the bulk modulus, both at zero pressure and 0 K.", "Polar modes are taken at their transverse frequencies.", "In our tests, two codes' Grüneisen parameters differed by up to 0.15 for lines above 170 cm⁻¹, and mostly by up to 0.4 for those from 90 to 150, and none under 90 was compared.", "The remaining notes are on the crystal's structure and ground state.", "In our tests on oxides, the gap in r²SCAN with a U missed measured ones by 0.5 eV on average, and was about as often too wide as too narrow.", "r²SCAN+U can choose the wrong magnetic order, or give one to a crystal that really has none."], "caution": "The crystal's structure or ground state is in some doubt; see the notes after the results.", "structure": {"cell": {"a": 4.585, "c": 14.305}, "sites": [["Cr", "6b", 0, 0, 0], ["B", "6a", 0, 0, 0.25], ["O", "18e", 0.3, 0, 0.25]], "relaxed_in": "r²SCAN+U (U = 1 eV on Cr)", "starting_structure": "a measured one from the Crystallography Open Database"}, "values": {"highest_mode_slope_cm-1_per_GPa": 4.1, "highest_mode_gruneisen_parameter": 0.67, "least_gruneisen_parameter_of_modes_from_50_cm-1": -0.05, "modes": [{"frequency_cm-1": 275, "symmetry": "Eu", "allowed_in": "infrared", "gruneisen_parameter": 0.02, "slope_cm-1_per_GPa": 0.0, "kinetic_energy_and_motion": "O 88%; turns BO₃ groups"}, {"frequency_cm-1": 304, "symmetry": "Eg", "allowed_in": "Raman", "gruneisen_parameter": 1.22, "slope_cm-1_per_GPa": 1.8, "kinetic_energy_and_motion": "O 87%; shifts BO₃ groups"}, {"frequency_cm-1": 313, "symmetry": "A2u", "allowed_in": "infrared", "gruneisen_parameter": 0.33, "slope_cm-1_per_GPa": 0.5, "kinetic_energy_and_motion": "O 64%, Cr 34%"}, {"frequency_cm-1": 329, "symmetry": "Eu", "allowed_in": "infrared", "gruneisen_parameter": 1.8, "slope_cm-1_per_GPa": 2.9, "kinetic_energy_and_motion": "Cr 93%"}, {"frequency_cm-1": 381, "symmetry": "A2g", "allowed_in": "neither Raman nor infrared", "gruneisen_parameter": 1.04, "slope_cm-1_per_GPa": 1.9, "kinetic_energy_and_motion": "O 80%, B 20%; shifts BO₃ groups"}, {"frequency_cm-1": 384, "symmetry": "A1u", "allowed_in": "neither Raman nor infrared", "gruneisen_parameter": 1.21, "slope_cm-1_per_GPa": 2.2, "kinetic_energy_and_motion": "Cr 99%"}, {"frequency_cm-1": 449, "symmetry": "A2u", "allowed_in": "infrared", "gruneisen_parameter": 2.32, "slope_cm-1_per_GPa": 5.0, "kinetic_energy_and_motion": "O 63%, Cr 19%, B 18%; turns BO₃ groups"}, {"frequency_cm-1": 454, "symmetry": "Eg", "allowed_in": "Raman", "gruneisen_parameter": 1.61, "slope_cm-1_per_GPa": 3.5, "kinetic_energy_and_motion": "O 93%; turns BO₃ groups"}, {"frequency_cm-1": 468, "symmetry": "Eu", "allowed_in": "infrared", "gruneisen_parameter": 1.94, "slope_cm-1_per_GPa": 4.4, "kinetic_energy_and_motion": "Cr 48%, O 44%; stretches Cr–O"}, {"frequency_cm-1": 512, "symmetry": "A2g", "allowed_in": "neither Raman nor infrared", "gruneisen_parameter": 1.46, "slope_cm-1_per_GPa": 3.6, "kinetic_energy_and_motion": "O 73%, B 27%; turns BO₃ groups"}, {"frequency_cm-1": 673, "symmetry": "Eg", "allowed_in": "Raman", "gruneisen_parameter": 0.82, "slope_cm-1_per_GPa": 2.7, "kinetic_energy_and_motion": "O 94%; bends BO₃ groups"}, {"frequency_cm-1": 676, "symmetry": "Eu", "allowed_in": "infrared", "gruneisen_parameter": 0.85, "slope_cm-1_per_GPa": 2.8, "kinetic_energy_and_motion": "O 91%; bends BO₃ groups"}, {"frequency_cm-1": 702, "symmetry": "A2u", "allowed_in": "infrared", "gruneisen_parameter": -0.05, "slope_cm-1_per_GPa": -0.2, "kinetic_energy_and_motion": "B 69%, O 30%; bends BO₃ groups"}, {"frequency_cm-1": 740, "symmetry": "A2g", "allowed_in": "neither Raman nor infrared", "gruneisen_parameter": 0.14, "slope_cm-1_per_GPa": 0.5, "kinetic_energy_and_motion": "B 53%, O 47%; bends BO₃ groups"}, {"frequency_cm-1": 935, "symmetry": "A1g", "allowed_in": "Raman", "gruneisen_parameter": 0.58, "slope_cm-1_per_GPa": 2.6, "kinetic_energy_and_motion": "O 100%; stretches B–O symmetrically"}, {"frequency_cm-1": 955, "symmetry": "A1u", "allowed_in": "neither Raman nor infrared", "gruneisen_parameter": 0.62, "slope_cm-1_per_GPa": 2.8, "kinetic_energy_and_motion": "O 99%; stretches B–O symmetrically"}, {"frequency_cm-1": 1231, "symmetry": "Eu", "allowed_in": "infrared", "gruneisen_parameter": 0.67, "slope_cm-1_per_GPa": 4.0, "kinetic_energy_and_motion": "B 73%, O 27%; stretches B–O antisymmetrically"}, {"frequency_cm-1": 1263, "symmetry": "Eg", "allowed_in": "Raman", "gruneisen_parameter": 0.67, "slope_cm-1_per_GPa": 4.1, "kinetic_energy_and_motion": "B 74%, O 26%; stretches B–O antisymmetrically"}], "bulk_modulus_GPa": 207, "percent_change_of_axes_for_1_percent_of_volume": {"a": 0.23, "c": 0.54}}, "ground_state": {"method": "r²SCAN+U", "program": "dft", "energy_above_hull_meV_per_atom": 0, "magnetic_order": "ferromagnetic", "kind_of_order_is_decided_in_this_method": false}, "notes_on_the_results": {"notes": ["A separate calculation of its harmonic spectrum, by frozen waves, found no imaginary mode at its own wavevectors.", "The remaining notes are on the crystal's structure and ground state.", "The magnetic order is undecided, since the lowest states are too close to rank with confidence.", "The gap depends on the order: in r²SCAN+U and on the same k-points, another state, with opposed spins and no net moment, has a gap that is 0.26 eV wider."]}, "run_times": {"this_property": ["r²SCAN+U relaxation in a fixed cell, 5 runs (10 atoms, 448 k-points, spin-polarised): from 7 s to 17 s (both of those: 2 steps) on 16 vCPUs (Intel Xeon), summing to 55 s.", "r²SCAN+U finite-difference Γ-point phonons with their ground state, 3 runs (10 atoms, 196 k-points, spin-polarised): 29 to 48 s each on 16 vCPUs, summing to 1.9 min.", "Together these used 46 vCPU-minutes."]}}